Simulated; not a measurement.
{"formula": "CrFe5", "space_group": "C2/m", "property": "relaxed structure and formation energy", "method": {"name": "r²SCAN", "program": "dft", "known_error": "On magnetic metals in our tests, it missed measured formation enthalpies by 0.08 eV per atom and volumes by 2% on average. Its competing phases and elements may have used any of our builds. Put on one zero, their energies agreed within 0.13 meV per atom in nine of ten, but about one magnetic run in fifty ended in another state."}, "notes": ["A learned potential took the relaxation's first steps, and DFT finished it. No distortion of lower symmetry was looked for, except any that an order of spins or orbitals brings, so the crystal may be unstable against one.", "The hull is built from a list of measured and predicted phases of these elements, in the same method. Most of those were relaxed by a learned potential and then loosely by DFT, which in a few left the potential's cell as it was.", "In our tests the cohesive energies of 22 transition metals missed by 0.4 eV per atom on average, and a compound carries its elements' errors in proportion.", "The states at the Fermi level are averaged over about 0.1 eV.", "A label such as Fe1 counts that element's sites, in the structure's order.", "The formation energy is relative to antiferromagnetic bcc Cr and ferromagnetic bcc Fe.", "Our list of phases has no other structure of this formula, so none was compared.", "r²SCAN puts the magnetic metals Cr, Fe and Co too low in energy beside many of their compounds, so one that has been made can seem unstable, most of all where that element is among its competing phases. In our tests, the formation energies of CoSb, Co₂P, Zr₂Co, HfCo₂, FeGe, FeSi and Cr₃Si lay about 0.1 to 0.2 eV per atom above measured ones, but those of Pt's alloys with Cr or Fe (CrPt₃, FePt, FePt₃ and Fe₃Pt) lay about as far below.", "r²SCAN can give a metal moments that are too large, or that the real one lacks, and can choose the wrong order."], "structure": {"cell": {"a": 9.052, "b": 2.899, "c": 5.717, "beta": 108.61}, "sites": [["Cr", "2a", 0, 0, 0], ["Fe", "2c", 0, 0, 0.5], ["Fe", "4i", 0.3311, 0, 0.1689], ["Fe", "4i", 0.3335, 0, 0.6628]], "relaxed_in": "r²SCAN", "before_relaxation": {"source": "a calculated one from the Alexandria database", "space_group": "Cm", "cell": {"a": 8.958, "b": 2.469, "c": 5.829, "beta": 103.86}, "sites": [["Cr", "2a", 0, 0, 0], ["Fe", "2a", 0.0552, 0, 0.6125], ["Fe", "2a", 0.3313, 0, 0.6671], ["Fe", "2a", 0.3869, 0, 0.2828], ["Fe", "2a", 0.6679, 0, 0.3375], ["Fe", "2a", 0.7251, 0, 0.9468]]}}, "values": {"formation_energy_eV_per_atom": 0.051, "energy_above_hull_meV_per_atom": 51, "cohesive_energy_eV_per_atom": 4.42, "band_gap_eV": 0.0, "states_at_fermi_level_per_eV_per_atom": 0.55, "unenhanced_sommerfeld_coefficient_mJ_per_K2_per_mol_of_atoms": 1.28, "density_g_per_cm3": 7.74, "volume_Å3_per_atom": 11.85, "magnetic_order": "ferrimagnetic", "kind_of_order_is_decided_in_this_method": true, "net_moment_μB_per_formula_unit": 10.43, "dimensions_of_bonding": 3, "is_polar": false, "nearest_neighbours_Å": {"Fe–Fe": 2.46, "Cr–Fe": 2.5}, "neighbours": {"Cr": "12 Fe (8 at 2.50 to 2.51 and 4 at 2.84 to 2.86 Å) and 2 Cr at 2.90 Å", "Fe1": "12 Fe (8 at 2.48, 2 at 2.86 and 2 at 2.90 Å) and 2 Cr at 2.86 Å", "Fe2": "11 Fe (6 at 2.48 to 2.49 and 5 at 2.82 to 2.90 Å) and 3 Cr (2 at 2.51 and 1 at 2.84 Å)", "Fe3": "12 Fe (6 at 2.46 to 2.48 and 6 at 2.82 to 2.90 Å) and 2 Cr at 2.50 Å"}, "lowest_mixture_of_other_formulas": [{"formula": "Fe", "share_of_atoms": 0.833}, {"formula": "Cr", "share_of_atoms": 0.167}], "energy_above_that_mixture_meV_per_atom": 51}, "notes_on_the_results": {"notes": ["The crystal's relaxation began in space group Cm with 6 atoms in the primitive cell, and ended within 0.03 Å of the higher symmetry of space group C2/m."]}, "run_times": {"relaxation_and_ground_state": ["The learned potential PET-OMat, first guess at the structure, which DFT may not use (6 atoms): 9 s on 4 vCPUs (Intel Xeon).", "r²SCAN single point (6 atoms, 144 k-points, spin-polarised): 1.8 min on 4 vCPUs (AMD EPYC).", "r²SCAN single point, 2 runs (6 atoms, 480 k-points, spin-polarised, light settings): 56 s to 1.9 min each on 16 vCPUs (AMD EPYC).", "r²SCAN relaxation, 5 runs (spin-polarised): from 15 s (6 atoms, 540 k-points, 4 steps) to 4.8 min (12 atoms, 280 k-points, 9 steps) on 16 vCPUs, summing to 9.1 min.", "r²SCAN single point, 24 runs (6 atoms, 480 k-points, light settings): from 9 s to 30 s (spin-polarised) on 4 vCPUs (AMD EPYC), summing to 7.5 min.", "r²SCAN single point, 19 runs (spin-polarised): from 10 s (12 atoms, 240 k-points, light settings) to 32 s (12 atoms, 576 k-points) on 16 vCPUs, summing to 4.9 min.", "r²SCAN single point, with its SCF unconverged (6 atoms, 480 k-points, spin-polarised, light settings): 3.1 min on 4 vCPUs (AMD EPYC).", "r²SCAN single point with band energies, 2 runs (6 atoms, 1,152 k-points, bands at 430 k-points, spin-polarised): 19 to 21 s each on 16 vCPUs.", "Together these used 5.5 vCPU-hours."]}}